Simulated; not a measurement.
{"formula": "ScFeIr", "space_group": "Imma", "property": "orbital make-up of the electronic states", "method": {"name": "r²SCAN, with Löwdin's projections of the states", "program": "our DFT code", "known_error": "In our tests on 61 crystals, our DFT code and VASP agreed within 0.05 eV on a centre and 1 point on a share nine times in ten, but another choice of orbitals often changes a share by 10 to 60% of itself, and typically moves a centre by 0.1 eV, or by 0.3 for an early metal's d and 0.7 for a metal's p."}, "notes": ["Our DFT code projects the states on free atoms' orbitals, made orthogonal by Löwdin's method, and our own script averages over energy, so counts and shares are approximate.", "A shell's centre is the mean energy of the middle 80% of its filled states, over all its element's atoms, and its marks are the means around their 10% and 90% points. Its count includes its share of the bonds, so a formally empty shell has one too.", "Energies are from the Fermi level, and states are counted down to −12 eV, or −17 for Sc 3d. A shell may have gaps between its marks, so its centre is a mean and needn't be a level. Weight in a distant band can pull a mark far out, and the centre too.", "Densities of states are of both spins, and are converged to about 5%, except beside narrow peaks and in dips. Those at the Fermi level are averaged over about 0.1 eV, so beside a steep edge they take in its tail.", "The rest of the states lies in shells that aren't named, such as most elements' outer s, or in no orbital, as between the atoms. Most metals' empty p shells aren't projected on, so their neighbours' counts and shares take in part of that weight.", "The d shell of Sc is wide enough to take in part of the neighbours' states, so its weight in the filled states and at the Fermi level can be too high.", "These states are calculated without spin–orbit coupling, which would split Ir 5d.", "The remaining notes are on the crystal's structure and ground state.", "r²SCAN puts the magnetic metals Cr, Fe and Co too low in energy beside many of their compounds, so one that has been made can seem unstable, most of all where that element is among its competing phases.", "r²SCAN can give a metal moments that are too large, or that the real one lacks, and can choose the wrong order."], "values": {"filled_shells": {"Sc 3d": {"electrons_per_atom": 1.9, "centre_eV": -2.25, "lower_mark_eV": -4.8, "upper_mark_eV": -0.4}, "Fe 3d": {"electrons_per_atom": 6.6, "centre_eV": -2.88, "lower_mark_eV": -4.8, "upper_mark_eV": -0.8}, "Ir 5d": {"electrons_per_atom": 8.1, "centre_eV": -3.17, "lower_mark_eV": -5.0, "upper_mark_eV": -1.1}}, "states_at_the_fermi_level_per_eV_per_atom": 0.54, "mean_states_per_eV_per_atom_in_ranges_from_the_fermi_level": {"−1.5 to 0 eV": 0.88, "−0.3 to 0 eV": 0.72, "0 to 0.3 eV": 0.51, "0 to 1.5 eV": 0.75}, "shares_at_the_fermi_level_percent": {"Fe 3d": 31, "Ir 5d": 25, "Sc 3d": 24, "the rest": 20}, "states_at_the_fermi_level_per_eV_per_atom_of_its_element": {"Sc 3d": 0.39, "Fe 3d": 0.51, "Ir 5d": 0.4}}, "structure": {"cell": {"a": 4.904, "b": 5.428, "c": 7.056}, "sites": [["Sc", "4e", 0, 0.25, 0.6241], ["Fe", "4c", 0.25, 0.25, 0.25], ["Ir", "4a", 0, 0, 0]], "relaxed_in": "r²SCAN", "starting_structure": "a calculated one from the Alexandria database"}, "ground_state": {"method": "r²SCAN", "program": "our DFT code", "energy_above_hull_meV_per_atom": 76, "magnetic_order": "ferromagnetic"}, "notes_on_the_results": {"notes": ["Within 1.5 eV of the Fermi level the density of states, per eV and atom and averaged over about 0.1 eV, is highest (1.49) at the upper end of that range. Within 1.5 eV of the Fermi level it is lowest (0.51) at +0.15 eV."]}, "run_times": {"this_property": ["Our DFT code, r²SCAN single point with density of states (6 atoms, 9×9×9 k-mesh, 16×16×16 k-mesh for the density of states, spin-polarised): 43 s on 16 vCPUs (AMD EPYC)."]}}